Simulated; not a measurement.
{"fragment": "CH2C(CH)OH", "formula": "C3H4O", "face": "Cu(111)", "about": "Part of a network of reactions for the thermal atomic layer deposition of Cu on itself. The slab was cut from the crystal at rev-vdW-DF2's lattice (a = 3.608 Å), and is 6.2 Å thick, with its lowest 50% of atoms held. In rev-vdW-DF2's tests of this slab with Cl, CO and an adatom, a finer k-mesh than the energies' moved an energy of adsorption by up to 0.02 eV (1.4%), a wider cell (where the site was the same) by 0.03 eV (2.2%), and more held layers by 0.04 eV (3.0%), where the percentages are of those energies' mean size.", "method": "Plane-wave PAW DFT. rev-vdW-DF2 made the structures and vibrations, from starts that learned potentials proposed, and r²SCAN+rVV10, optB88-vdW and RPBE are single points on those structures. optB88-vdW is close kin to rev-vdW-DF2, so their agreement shows little, and RPBE has no dispersion, so it binds large fragments too weakly. A star marks what is adsorbed. Each fragment is alone in its cell on a clean face, where a film that grows is crowded and rough. Energies are electronic, with no zero-point energy unless they say so. The slab is Cu64, with its lowest 32 atoms held, in a cell of 0.90 nm² by 22.5 Å, with a dipole correction. Its k-mesh is 2×2 shifted for structures and 4×4 shifted for energies, which are extrapolated from a Gaussian smearing of 0.2 eV. Each energy had a search for lower electronic states. rev-vdW-DF2's also tested for a magnet, and the other methods have spin only where it found one. Free molecules and solids were relaxed in rev-vdW-DF2 too, in cells and meshes of their own, and each method has one cutoff for them and the slab. Atoms count as bonded within 1.22 times the sum of their covalent radii plus 0.1 Å, and hollows of different stacking aren't told apart. Wavenumbers are with the slab held still, so by the reduced mass the stretch of a bond to one of its atoms is too low, by up to about half where that atom is much the lighter.", "search": "The learned potential PET-MAD relaxed 112 starts, which were made by docking it at random sites. It then tried 64 changes to the lowest. Another learned potential relaxed 144 more starts. DFT relaxed 5 of the proposed structures.", "known_errors": ["Against 9 binding energies of H, O and small molecules on Ru, Rh and Ir, derived from measurements, the mean absolute error was 0.33 eV (29% of the mean size) in rev-vdW-DF2, 0.49 (43%) in r²SCAN+rVV10, 0.33 (29%) in optB88-vdW and 0.29 (25%) in RPBE. In rev-vdW-DF2, all of them were too strong. RPBE's error is mostly that of NH₃ and two alkanes, which it binds too weakly or not at all. In rev-vdW-DF2, 7 differences between them of over 0.2 eV (0.61 on average) were 25% off, and 100% had the right sign. So rev-vdW-DF2 missed our pass mark (0.2 eV and 25%, with differences under 50% off and 85% right in sign). Trends between faces are barely tested. No measured case had a halogen, a precursor or a large ligand, or was on Mo or a compound.", "A random 75 early fragments were searched again, about three times as hard and from another seed. In rev-vdW-DF2 that found a state over 0.1 eV lower (3% of a mean formation energy) in 6 of them, by at most 0.8 eV. The larger ones among them had had about 50 to 65 starts on PET-MAD, where later ones have 112."], "first_starts_that_became_something_else_on_PET-MAD": {"CHCH2COH*": 2, "cyclo[C(OH)CH2CH]*": 2}, "formation_energy_eV": {"reaction": "3 CH4(g) + H2O(g) → CH2C(CH)OH* + 5 H2(g)", "rev-vdW-DF2": 4.25, "r²SCAN+rVV10": 4.31, "optB88-vdW": 4.28, "RPBE": 5.63, "range": "1.38 eV, 30% of their mean size (0.06 eV without RPBE)", "signs": "agree"}, "in_rev-vdW-DF2": {"bonded": "C to 3 Cu; C to 1 Cu (×2)", "bonds_to_the_slab_Å": {"C1–Cu(s)": [1.98, 2.18, 2.22], "C3–Cu(s)": [2.2], "C4–Cu(s)": [2.18]}, "own_bonds_Å": {"C1–H2": 1.11, "C1–C3": 1.41, "C3–C4": 1.45, "C4–H5": 1.11, "C4–H6": 1.1, "C3–O7": 1.37, "O7–H8": 0.98}, "bader_charge_e": -0.58, "bader_charges_e": {"C1": -0.41, "H2": 0.02, "C3": 0.46, "C4": -0.24, "H5": 0.04, "H6": 0.05, "O7": -1.06, "H8": 0.56}, "work_function_eV": {"clean": 5.02, "with_it": 4.52}, "d_band_centre_of_the_bonded_atoms_when_clean_eV": -2.44, "largest_move_of_a_slab_atom_Å": 0.13, "wavenumbers_cm-1": "70 86 124 221 229 300 454 488 557 586 611 709 881 933 1017 1092 1150 1282 1363 1407 2848 2890 3027 3610", "structure_Å": "C1 0.00 0.00 1.56; H2 0.89 0.29 2.15; C3 -1.20 0.40 2.19; C4 -2.50 -0.16 1.87; H5 -2.53 -1.26 2.02; H6 -3.33 0.32 2.41; O7 -1.24 1.35 3.17; H8 -0.38 1.82 3.19; Cu(s) 0.01 -1.35 0.12; Cu(s) -1.31 0.96 0.06; Cu(s) 1.23 0.93 0.03; Cu(s) -2.63 -1.30 0.01"}, "run_times": ["a search for a fragment's poses with the learned potential PET-MAD (72 atoms): 381 s on 16 vCPUs (AMD EPYC).", "relaxations with a learned potential, and not DFT (72 atoms): 17 s on one shared H100.", "rev-vdW-DF2 relaxation of a slab, 6 runs (64 to 72 atoms): 33 to 268 s each on 16 vCPUs (AMD EPYC, Intel Xeon).", "rev-vdW-DF2 single point on a slab, with a search for lower electronic states, 3 runs (64 to 72 atoms): 61 to 424 s each on 16 vCPUs (AMD EPYC, Intel Xeon).", "r²SCAN+rVV10 single point on a slab, with a search for lower electronic states, 2 runs (64 to 72 atoms): 156 to 223 s each on 16 vCPUs (AMD EPYC).", "optB88-vdW single point on a slab, with a search for lower electronic states, 2 runs (64 to 72 atoms): 51 to 88 s each on 16 vCPUs (AMD EPYC).", "RPBE single point on a slab, with a search for lower electronic states, 2 runs (64 to 72 atoms): 42 to 157 s each on 16 vCPUs (AMD EPYC, Intel Xeon).", "rev-vdW-DF2 force constants of an adsorbate by finite differences in the DFT code, 2 runs (72 atoms): 304 to 1,076 s each on 16 vCPUs (AMD EPYC)."]}